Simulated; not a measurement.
{"formula": "CuC3NH4I", "space_group": "P-1", "property": "point defect", "of": {"defect": "Si on N's site"}, "method": {"name": "HSE06 supercell at one k-point, with the atoms held where r²SCAN+rVV10 left them after a search in PBEsol, and corrected for its size", "program": "VASP 6.6.1, with our DFT code for the band gap and the permittivities, and pydefect 0.10.1 for the correction"}, "notes": ["Charges from +1 to −1 were calculated, in a supercell of 100 atoms whose images lie 10.3 Å apart. There, at one mean-value k-point, away from Γ, VASP relaxed eight defect structures with PBEsol, and then, with r²SCAN+rVV10, the best at each charge that the defect held. A relaxation stops, often at its first step in the second functional, once it is predicted to gain under 4 meV more in the first or 8 meV in the second, and that gain is counted. One that runs out of steps may have up to 50 meV left. The size correction (after Kumagai and Oba) uses a static permittivity of 4.2 to 5.9 by axis.", "Only the nearest neighbours are listed, so longer bonds may be left out.", "The remaining notes are on the crystal's structure and ground state.", "Another structure of this formula may hold other molecules, as an isomer does, and then isn't a form of the same compound.", "r²SCAN binds monovalent Cu in halides too weakly against divalent Cu and the metal, by 0.3 to 0.5 eV for each Cu atom in our tests against measurement. So it makes the real CuCl, CuBr and CuI unstable, and halides with less Cu too stable.", "r²SCAN+rVV10 puts Cu's and Ag's filled d levels too high, so such a compound's gap is typically 0.6 to 1.1 eV too narrow, and can close."], "caution": "The crystal's structure or ground state is in some doubt; see the notes after the results.", "values": {"host_band_gap_eV": 2.03, "stable_charges": [1, 0, -1], "transition_levels": [{"charges": "+1/0", "above_valence_band_eV": 0.32, "below_conduction_band_eV": 1.71}, {"charges": "0/-1", "above_valence_band_eV": 1.08, "below_conduction_band_eV": 0.95}]}, "structure": {"cell": {"a": 4.204, "b": 7.983, "c": 8.173, "alpha": 111.43, "beta": 102.87, "gamma": 93.07}, "sites": [["N", "2i", 0.1155, 0.1502, 0.1651], ["H", "2i", 0.1502, -0.0078, 0.7299], ["H", "2i", 0.2705, 0.4176, 0.032], ["H", "2i", 0.3819, 0.6455, 0.8532], ["H", "2i", 0.5077, 0.2731, 0.9037], ["Cu", "2i", 0.2769, 0.3587, 0.404], ["C", "2i", 0.0817, 0.9958, 0.8513], ["C", "2i", 0.1998, 0.1461, 0.0137], ["C", "2i", 0.4131, 0.3055, 0.0239], ["I", "2i", 0.1716, 0.6832, 0.407]], "relaxed_in": "r²SCAN+rVV10", "starting_structure": "a measured one from the Crystallography Open Database"}, "ground_state": {"method": "r²SCAN+rVV10", "program": "our DFT code", "energy_above_hull_meV_per_atom": 189, "magnetic_order": "none"}, "notes_on_the_results": {"notes": ["VASP then ran HSE06 on three of the defect's structures and on the perfect cell, with the atoms held. Those are the states that were stable in r²SCAN or might become so, and the hybrid hasn't tested any other charge. The valence-band top is the perfect cell's highest level, moved by r²SCAN's step from its k-point to the true top, and the gap of 2.0 eV is HSE06's by our DFT code. These values leave out spin–orbit coupling, which narrows the ground state's gap by 0.06 eV.", "As the Fermi level rises through the gap, the defect's charge goes from +1 to 0, then −1. (+1/0) lies 0.32 eV above the valence-band top and 1.71 eV below the conduction-band bottom. (0/−1) lies 1.08 eV above the valence-band top and 0.95 eV below the conduction-band bottom.", "Counting from the valence-band top, the study from r²SCAN+rVV10's energies, in the same gap, has (+1/0) at 0.35 eV; (0/−1) at 1.19 eV.", "At a charge of −1, it has 2 C at 1.80 Å and 1 Cu at 2.17 Å, where N had 2 C at 1.35 Å and 1 Cu at 1.99 Å, and lies 0.3 Å off the site. At a charge of 0, with one unpaired electron and 59% of the atoms' spin on one Cu and one Si, it has 2 C at 1.78 Å, where N had 2 C at 1.35 Å, and lies 0.3 Å off the site. At a charge of +1, it has 2 C at 1.78 Å, where N had 2 C at 1.35 Å, and lies 0.6 Å off the site, and one Cu atom has moved 1.1 Å away from the defect's site.", "The remaining notes are on the crystal's structure and ground state.", "Its volume ends 6% smaller than in the measured structure from which it began. The calculation leaves out thermal and zero-point expansion.", "Another structure of this formula, a measured one (COD 7217320) in space group Pcca, lies 5 meV per atom below the crystal."], "on_the_method": {"known_error": "Only two deep acceptors' levels were checked, which were 0.06 and 0.13 eV deeper than measured."}}, "run_times": {"this_property": ["Our DFT code, r²SCAN single point (20 atoms, 48 k-points): 27 s on 4 vCPUs (Intel Xeon).", "Our DFT code, r²SCAN single point (20 atoms, 168 k-points): 22 s on 16 vCPUs (Intel Xeon).", "Our DFT code, r²SCAN single point with band energies, 4 runs (20 atoms): from 8 s (48 k-points, bands at 30 k-points) to 12 s (48 k-points, bands at 170 k-points) on 16 vCPUs (Intel Xeon), summing to 41 s.", "Our DFT code, HSE06 single point with band energies (20 atoms, 72 k-points, bands at 6 k-points): 5.3 min on 16 vCPUs (Intel Xeon).", "Our DFT code, r²SCAN DFPT Γ-point phonons, permittivity and Born charges with their ground state (20 atoms, 112 k-points, further k-points of its own for the field's response): 2.0 min on 16 vCPUs (Intel Xeon).", "pydefect, finite-size charge corrections, 9 runs: 2 to 4 s each on 4 vCPUs (AMD EPYC), summing to 23 s.", "Its runs, timed or not, include those on the perfect crystal, and the semilocal search for the defect's structures."]}}